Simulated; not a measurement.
{"formula": "CaPd4Ga2", "space_group": "P4_2/mnm", "property": "orbital make-up of the electronic states", "method": {"name": "r²SCAN, with Löwdin's projections of the states", "program": "our DFT code", "known_error": "In our tests on 61 crystals, our DFT code and VASP agreed within 0.05 eV on a centre and 1 point on a share nine times in ten, but another choice of orbitals often changes a share by 10 to 60% of itself, and typically moves a centre by 0.1 eV, or by 0.3 for an early metal's d and 0.7 for a metal's p."}, "notes": ["Our DFT code projects the states on free atoms' orbitals, made orthogonal by Löwdin's method, and our own script averages over energy, so counts and shares are approximate.", "A shell's centre is the mean energy of the middle 80% of its filled states, over all its element's atoms, and its marks are the means around their 10% and 90% points. Its count includes its share of the bonds, so a formally empty shell has one too.", "Energies are from the Fermi level, and states are counted down to −12 eV, or −17 for Ga 4s and Ga 4p. A shell may have gaps between its marks, so its centre is a mean and needn't be a level. Weight in a distant band can pull a mark far out, and the centre too.", "Densities of states are of both spins, and are converged to about 5%, except beside narrow peaks and in dips. Those at the Fermi level are averaged over about 0.1 eV, so beside a steep edge they take in its tail.", "The rest of the states lies in shells that aren't named, such as most elements' outer s, or in no orbital, as between the atoms. Most metals' empty p shells aren't projected on, so their neighbours' counts and shares take in part of that weight.", "The empty d shell of Ca is projected on for the shares, and not for the counts.", "The d shell of Ca is wide enough to take in part of the neighbours' states, so its weight at the Fermi level can be too high."], "values": {"filled_shells": {"Pd 4d": {"electrons_per_atom": 9.3, "centre_eV": -3.02, "lower_mark_eV": -4.6, "upper_mark_eV": -1.4}, "Ga 4s": {"electrons_per_atom": 1.3, "centre_eV": -6.74, "lower_mark_eV": -8.2, "upper_mark_eV": -1.4}, "Ga 4p": {"electrons_per_atom": 2.2, "centre_eV": -3.15, "lower_mark_eV": -5.1, "upper_mark_eV": -0.5}}, "states_at_the_fermi_level_per_eV_per_atom": 0.37, "mean_states_per_eV_per_atom_in_ranges_from_the_fermi_level": {"−1.5 to 0 eV": 0.56, "−0.3 to 0 eV": 0.38, "0 to 0.3 eV": 0.37, "0 to 1.5 eV": 0.38}, "shares_at_the_fermi_level_percent": {"Pd 4d": 35, "Ga 4p": 34, "Ca 3d": 11, "Ga 4s": 7, "the rest": 13}, "states_at_the_fermi_level_per_eV_per_atom_of_its_element": {"Ca 3d": 0.29, "Pd 4d": 0.23, "Ga 4s": 0.094, "Ga 4p": 0.44}}, "structure": {"cell": {"a": 7.827, "c": 3.923}, "sites": [["Ca", "2a", 0, 0, 0], ["Pd", "8i", 0.1672, 0.579, 0], ["Ga", "4f", 0.2742, 0.2742, 0]], "relaxed_in": "r²SCAN", "starting_structure": "a calculated one from the Alexandria database"}, "ground_state": {"method": "r²SCAN", "program": "our DFT code", "energy_above_hull_meV_per_atom": 40, "magnetic_order": "none"}, "notes_on_the_results": {"notes": ["Within 1.5 eV of the Fermi level the density of states, per eV and atom and averaged over about 0.1 eV, is highest (1.48) at the lower end of that range. Within 1.5 eV of the Fermi level it is lowest (0.27) at +0.55 eV."]}, "run_times": {"this_property": ["Our DFT code, r²SCAN single point with density of states, 2 runs (14 atoms, 225 k-points, 1,377-point k-mesh for the density of states): 25 to 26 s each on 16 vCPUs (AMD EPYC).", "Of these, the runs added for the analysis of the shells (methods run: r²SCAN) used 6.9 vCPU-minutes.", "Of these, the runs added for the analysis of the Fermi level (methods run: r²SCAN) used 6.7 vCPU-minutes.", "A calculation may also rest on runs that weren't added for it."]}}